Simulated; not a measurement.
{"case": "F as an interstitial at the interface of SiO₂ on Si(110), graded model", "method": "The results below are calculated by density functional theory, and not measured. Each follows the name of its functional. The learned potential PET-MAD relaxed 337 starting structures. From its lowest, the roomiest holes and displacements of the best, r²SCAN in our DFT code (PAW, 500 eV, Gaussian smearing of 0.1 eV) relaxed 42 to 0.02 eV/Å on a shifted 3×3 k-mesh, and gave the listed sites' values on 6×5. The slab has a dipole correction. Its two ends are held, at the distance that PET-MAD's relaxation or else the clean cell gave, unless r²SCAN's stress across it was over 0.3 GPa and so reset that. HSE06, also in our DFT code, ran on the whole cell at r²SCAN's structures. Its value is its difference from r²SCAN on 3×3, added to r²SCAN's. Taking that on 2×2 instead moves the energies and shifts that are given by up to 0.01 eV. For the lower density, only each region's lowest site, and any undistorted rival of a distorted one, were relaxed again by r²SCAN in a wider cell, with spin where they had it and values on 3×3. The meshes leave a change of under about 0.03 eV between the densities unresolved. A site has spin only where a moment is given, but HSE06 also allows it on the others that have no wide gap. Nothing has spin–orbit coupling.", "check_against_measurements": "This method failed its check against measurements: at Si/SiO₂, r²SCAN missed six segregation energies from silicon's interior by 0.46 eV (root mean square), binding all five donors and acceptors 0.4 to 0.5 eV too weakly, and HSE06 did no better. Four energies that involve the oxide's interior put the dopant 2.5 to 4.6 eV too high there, and five potential steps missed measured changes in the band offset, mostly at unknown densities of dopant, by 1.06 eV, against 0.64 eV for guessing no change. No measurement tested the offsets themselves, which site is lowest, or any interface but SiO₂ on Si and on SiC.", "numerical_checks": "In 13 cases at insulators, r²SCAN single points in VASP came within 0.06 eV of our DFT code's for one segregation energy each and any shift, and a finer k-mesh moved those by up to 0.03 eV. A longer search found one lower site for that energy, of N by 0.18 eV, and a form of Se in Si that only a dense sheet can take.", "limits": "This is one ordered interface at 0 K, with one dopant atom in each cell. It has no steps, dislocations, vacancies, clusters or second phases, which can dominate a real sample, and nothing tests whether so much of the dopant would dissolve.", "interface": "Calculated figures here are r²SCAN's, unless another method is named. The slab has 30 Å of Si(110), at r²SCAN's lattice constant (a = 5.444 Å), under 16 Å of SiO₂. The oxide is one small network of SiO₄ tetrahedra, of about 2.3 g/cm³ on average, which stands in for the glass but repeats with the cell. The middle of its widest cage is about 2.9 Å from the nearest atom. No bond dangles, and hydrogen closes both outer faces. The cell has six Si atoms that bond both to O and to the semiconductor, with which they are counted. They lie over 1.9 Å of height, and of them four have one O neighbour and two have three O neighbours. Three O atoms each bridge two of them. It is from 176 networks that were annealed by switching bonds under a model of springs. Of the denser ones with this bonding, the learned potential PET-MAD picked and annealed four of low energy, and r²SCAN's energies chose among those. A real interface has many local structures, and this is only one. It was relaxed in r²SCAN with its top free, and its outer atoms at both ends are held from then on. Two dozen coolings of 3 ps with PET-MAD, which began at 700 to 1900 K, all returned to it.", "definitions": "The segregation energy is that of the cell with F on the lowest site found at the interface, less that with it on the lowest found in one side's interior, both as an interstitial. It is negative where the dopant prefers the interface, which reaches from about 4.1 Å under the boundary to 3.4 Å over it. The boundary is the height at which Si, below, meets SiO₂. The energies in sites count from that lowest site at the interface. Every cell is neutral and has one dopant, so in an interior too the dopants form a sheet. Its carriers can pass to the other side, 1 to 2 nm away, so that reference isn't a bulk crystal's at a set Fermi level. The shift, or potential step, is the rise that the dopant gives to the bands of SiO₂ against those of Si, from the electrostatic potential at each side's deep atoms. F was also tried in place of O or Si, with DFT only where the potential put that near the lowest. Sites that replace different atoms are compared at the chemical potentials that the crystals Si and SiO₂ set, which is the oxygen-poor limit, with silica or germania in the quartz form.", "warnings": ["Some of these results are doubtful; see the notes after them."], "dopant_density_in_1e14_per_cm2": 1.59, "segregation_energy_eV": {"from the interior of Si": {"r2SCAN": -1.7, "HSE06": -1.69}, "from the interior of SiO₂": {"r2SCAN": null, "HSE06": null}}, "potential_step_eV": {"r2SCAN": 0.23, "HSE06": 0.26}, "lowest_site_at_the_interface": {"relaxed_in": "r2SCAN", "place": "the interface", "sort": "as an interstitial", "height_over_the_boundary_A": 1.3, "neighbours": "1 Si at 1.61 Å", "largest_move_of_another_atom_A": 0.9, "moment_muB": {"r2SCAN": 1.0}}, "partition_energy_eV": {"inside SiO₂ less inside Si": {"r2SCAN": null, "HSE06": null}}, "at_a_lower_density_in_r2SCAN": {"dopant_density_in_1e14_per_cm2": 0.8, "segregation_energy_eV": {"from the interior of Si": -1.79, "from the interior of SiO₂": null}, "potential_step_eV": 0.12, "neighbours_at_the_interface": "1 Si at 1.61 Å"}, "over_all_sorts_of_site_in_r2SCAN": {"lowest_sort": {"at the interface": "in place of O", "inside Si": "as an interstitial"}, "segregation_energy_eV": {"from the interior of Si": -2.15}, "potential_step_eV": -0.07}, "sites": [{"relaxed_in": "r2SCAN", "place": "the interior of Si", "sort": "as an interstitial", "height_over_the_boundary_A": -13.7, "neighbours": "2 Si at 1.77 Å", "counts_as_the_interface": false, "energy_eV": {"r2SCAN": 1.7, "HSE06": 1.69}}, {"relaxed_in": "r2SCAN", "place": "the interface", "sort": "in place of O", "height_over_the_boundary_A": 0.1, "neighbours": "1 Si at 1.61 Å", "replaces_atom": 137, "moved_off_that_site_A": 0.5, "moment_muB": {"r2SCAN": 1.0}, "counts_as_the_interface": true, "energy_eV": {"r2SCAN": -0.44, "HSE06": -0.49}, "potential_step_eV": {"r2SCAN": -0.07, "HSE06": -0.08}}, {"relaxed_in": "r2SCAN", "place": "the interface", "sort": "as an interstitial", "height_over_the_boundary_A": 0.3, "neighbours": "1 Si at 1.64 Å", "moment_muB": {"r2SCAN": 0.9}, "counts_as_the_interface": true, "energy_eV": {"r2SCAN": 0.67}, "potential_step_eV": {"r2SCAN": 0.14}}, {"relaxed_in": "r2SCAN", "place": "the interface", "sort": "in place of O", "height_over_the_boundary_A": 0.5, "neighbours": "1 Si at 1.60 Å", "replaces_atom": 159, "moved_off_that_site_A": 0.7, "moment_muB": {"r2SCAN": 1.0}, "counts_as_the_interface": true, "energy_eV": {"r2SCAN": -0.37}, "potential_step_eV": {"r2SCAN": -0.08}}, {"relaxed_in": "r2SCAN", "place": "the interface", "sort": "as an interstitial", "height_over_the_boundary_A": 0.8, "neighbours": "1 Si at 1.59 Å", "largest_move_of_another_atom_A": 0.9, "moment_muB": {"r2SCAN": 1.0}, "counts_as_the_interface": true, "energy_eV": {"r2SCAN": 0.06, "HSE06": 0.0}, "potential_step_eV": {"r2SCAN": -0.22, "HSE06": -0.24}}, {"relaxed_in": "r2SCAN", "place": "the interface", "sort": "as an interstitial", "height_over_the_boundary_A": 1.1, "neighbours": "1 Si at 1.62 Å", "largest_move_of_another_atom_A": 0.8, "moment_muB": {"r2SCAN": 1.0}, "counts_as_the_interface": true, "energy_eV": {"r2SCAN": 0.73}, "potential_step_eV": {"r2SCAN": 0.22}}, {"relaxed_in": "r2SCAN", "place": "the interface", "sort": "as an interstitial", "height_over_the_boundary_A": 1.3, "neighbours": "1 Si at 1.61 Å", "largest_move_of_another_atom_A": 0.9, "moment_muB": {"r2SCAN": 1.0}, "counts_as_the_interface": true, "energy_eV": {"r2SCAN": 0.0, "HSE06": 0.0}, "potential_step_eV": {"r2SCAN": 0.23, "HSE06": 0.26}}, {"relaxed_in": "r2SCAN", "place": "the interior of SiO₂", "sort": "as an interstitial", "height_over_the_boundary_A": 8.7, "neighbours": "1 Si at 1.68 Å", "moment_muB": {"r2SCAN": 0.6}, "counts_as_the_interface": false, "energy_eV": {"r2SCAN": 3.04}, "raises_the_upper_ends_levels_against_the_lowers_by_eV": {"r2SCAN": 2.58}}, {"relaxed_in": "r2SCAN", "place": "the interior of SiO₂", "sort": "in place of O", "height_over_the_boundary_A": 8.9, "neighbours": "1 Si at 1.58 Å", "replaces_atom": 164, "moved_off_that_site_A": 1.1, "largest_move_of_another_atom_A": 0.8, "moment_muB": {"r2SCAN": 1.0}, "counts_as_the_interface": false, "energy_eV": {"r2SCAN": 1.35}, "raises_the_upper_ends_levels_against_the_lowers_by_eV": {"r2SCAN": 0.2}}, {"relaxed_in": "r2SCAN", "place": "the interior of SiO₂", "sort": "as an interstitial", "height_over_the_boundary_A": 9.1, "neighbours": "1 Si at 1.66 Å", "moment_muB": {"r2SCAN": 0.7}, "counts_as_the_interface": false, "energy_eV": {"r2SCAN": 2.89}, "raises_the_upper_ends_levels_against_the_lowers_by_eV": {"r2SCAN": 2.09}}, {"relaxed_in": "r2SCAN", "place": "the interior of SiO₂", "sort": "in place of O", "height_over_the_boundary_A": 9.5, "neighbours": "1 Si at 1.58 Å", "replaces_atom": 135, "moved_off_that_site_A": 1.0, "moment_muB": {"r2SCAN": 1.0}, "counts_as_the_interface": false, "energy_eV": {"r2SCAN": 1.23}, "raises_the_upper_ends_levels_against_the_lowers_by_eV": {"r2SCAN": 0.25}}], "change_in_an_electrons_potential_energy": {"about": "In r²SCAN, with the dopant on that lowest site: the median over the other atoms in slices of 4 Å, against the deep atoms of Si.", "height_over_the_boundary_A": [-29, -25, -21, -18, -14, -10, -6, -2, 2, 6, 10, 14], "eV": [0.0, 0.0, 0.0, 0.0, 0.0, 0.0, 0.0, 0.01, 0.16, 0.23, 0.24, 0.24]}, "why_null": ["For r²SCAN's segregation energy from SiO₂, HSE06's segregation energy from SiO₂, r²SCAN's partition energy, HSE06's partition energy and the lower density's energy from SiO₂: inside SiO₂ the dopant trades charge with Si, so that its energy there is largely that of charging the slab, and depends on its depth."], "structures": {"about": "Cartesian positions in Å, both relaxed in r²SCAN. The doped one has the lowest site at the interface, and began from PET-MAD's relaxed structure. Atoms count from 1.", "cell": [[6.668, 0.0, 0.0], [0.0, 9.4299, 0.0], [0.0, 0.0, 60.9979]], "boundary_z": 37.82, "held_atoms": [91, 92, 93, 94, 95, 96, 97, 98, 99, 100, 101, 102, 118, 120, 124, 126, 127, 128, 129, 130, 133, 145, 156, 165], "clean": ["Si 0.567 1.468 48.106", "Si 3.583 3.421 53.250", "Si 2.363 8.650 47.657", "Si 4.360 9.141 45.310", "Si 5.279 6.269 39.639", "Si 2.171 5.567 36.552", "Si 3.274 2.391 34.633", "Si 5.557 3.110 34.696", "Si 3.353 0.015 34.574", "Si 1.094 6.248 34.591", "Si 5.528 5.514 34.767", "Si 1.155 8.598 34.629", "Si 2.209 3.135 32.686", "Si 4.441 6.265 32.781", "Si 4.466 8.627 32.688", "Si 2.220 5.480 32.687", "Si 0.011 0.001 32.736", "Si 6.649 2.363 32.731", "Si 5.549 5.493 30.831", "Si 5.548 3.136 30.798", "Si 1.115 8.644 30.801", "Si 1.103 6.286 30.785", "Si 3.342 9.411 30.773", "Si 3.331 2.338 30.779", "Si 4.442 6.275 28.891", "Si 4.449 8.631 28.855", "Si 0.001 9.424 28.873", "Si 2.218 3.134 28.862", "Si 2.218 5.494 28.866", "Si 6.663 2.351 28.872", "Si 3.331 2.349 26.940", "Si 5.553 3.135 26.946", "Si 3.334 9.421 26.936", "Si 1.108 6.279 26.943", "Si 5.553 5.492 26.959", "Si 1.111 8.637 26.946", "Si 2.220 3.136 25.016", "Si 4.443 6.279 25.029", "Si 4.444 8.636 25.014", "Si 2.220 5.494 25.019", "Si 6.666 9.423 25.021", "Si 6.665 2.350 25.020", "Si 5.554 5.494 23.101", "Si 5.554 3.136 23.095", "Si 1.110 8.638 23.095", "Si 1.109 6.280 23.094", "Si 3.332 9.423 23.091", "Si 3.332 2.350 23.093", "Si 4.443 6.280 21.173", "Si 4.444 8.638 21.168", "Si 6.666 9.424 21.170", "Si 2.221 3.137 21.169", "Si 2.220 5.495 21.170", "Si 6.666 2.352 21.170", "Si 3.332 2.352 19.244", "Si 5.555 3.138 19.245", "Si 3.332 9.424 19.244", "Si 1.109 6.282 19.245", "Si 5.555 5.495 19.247", "Si 1.110 8.639 19.245", "Si 2.221 3.139 17.319", "Si 4.444 6.282 17.321", "Si 4.444 8.639 17.319", "Si 2.221 5.496 17.320", "Si 6.666 9.426 17.320", "Si 6.666 2.353 17.320", "Si 5.555 5.497 15.396", "Si 5.555 3.140 15.395", "Si 1.110 8.640 15.395", "Si 1.110 6.283 15.395", "Si 3.333 9.426 15.395", "Si 3.333 2.354 15.395", "Si 4.444 6.284 13.471", "Si 4.444 8.641 13.470", "Si 6.667 9.427 13.471", "Si 2.222 3.140 13.470", "Si 2.222 5.498 13.471", "Si 6.667 2.355 13.471", "Si 3.334 2.355 11.547", "Si 5.555 3.142 11.547", "Si 3.333 9.428 11.547", "Si 1.110 6.285 11.547", "Si 5.556 5.499 11.547", "Si 1.111 8.642 11.547", "Si 2.221 3.143 9.626", "Si 4.444 6.286 9.626", "Si 4.446 8.642 9.626", "Si 2.223 5.499 9.626", "Si 6.666 9.430 9.626", "Si 0.001 2.356 9.626", "Si 5.557 5.501 7.713", "Si 5.557 3.143 7.713", "Si 1.111 8.644 7.713", "Si 1.111 6.287 7.713", "Si 3.334 0.000 7.713", "Si 3.334 2.357 7.713", "H 4.857 5.996 6.500", "H 6.257 2.648 6.500", "H 0.411 9.139 6.500", "H 1.811 5.792 6.500", "H 4.034 8.935 6.500", "H 2.634 2.852 6.500", "Si 6.418 1.852 45.154", "Si 0.259 4.402 48.715", "Si 2.346 7.737 43.420", "Si 0.923 7.784 38.429", "Si 4.346 6.399 36.691", "Si 4.501 8.812 36.525", "Si 3.590 4.908 43.981", "Si 5.688 4.008 41.790", "Si 1.596 2.778 43.025", "Si 2.206 3.159 36.647", "Si 0.143 9.240 36.651", "Si 5.937 0.711 50.585", "Si 6.625 2.201 36.651", "Si 3.734 1.757 40.960", "Si 3.093 8.274 40.574", "Si 1.174 1.818 52.686", "Si 0.315 7.496 45.558", "Si 0.372 7.428 51.647", "Si 2.491 6.385 49.655", "Si 5.752 4.823 45.959", "Si 5.042 5.104 50.980", "Si 3.822 0.589 52.675", "Si 3.871 2.070 37.960", "H 0.418 1.732 53.941", "H 3.541 4.177 54.505", "H 4.339 8.832 53.365", "H 0.593 7.793 53.045", "O 2.201 0.548 52.576", "O 5.015 1.116 44.850", "O 0.981 3.002 48.362", "O 2.069 3.185 52.666", "O 5.935 1.126 49.021", "O 5.844 4.786 47.569", "O 6.095 4.271 50.087", "O 3.858 0.455 37.638", "O 2.616 3.622 43.957", "O 5.730 4.968 40.485", "O 2.706 6.184 43.600", "O 0.297 1.226 46.535", "O 1.432 5.500 48.815", "O 6.576 8.674 50.731", "O 1.759 0.462 48.503", "O 5.826 6.357 51.617", "O 5.037 2.548 41.501", "O 6.431 7.404 39.507", "O 0.169 1.768 51.427", "O 3.801 5.553 50.061", "O 0.154 5.900 45.423", "O 2.452 1.995 41.908", "O 3.427 9.274 46.617", "O 2.141 8.436 39.276", "O 6.182 3.418 45.329", "O 4.240 5.125 45.458", "O 4.500 4.187 52.180", "O 5.511 8.101 45.724", "O 1.756 6.862 51.020", "O 5.438 2.569 37.777", "O 0.974 8.060 44.201", "O 3.535 8.634 44.030", "O 4.030 6.973 40.387", "O 2.147 8.062 41.863", "O 1.219 7.853 46.839", "O 4.214 1.937 53.514", "O 4.800 4.745 42.921", "O 0.532 3.767 42.305", "O 4.002 0.166 40.816", "O 3.408 2.334 39.487", "O 2.989 7.616 48.728", "O 1.357 6.344 37.779", "O 4.891 5.794 38.137", "O 4.431 0.701 51.171", "O 0.819 1.691 43.951"], "doped": ["Si 0.588 1.466 48.115", "Si 3.583 3.422 53.251", "Si 2.391 8.650 47.667", "Si 4.392 9.122 45.330", "Si 5.297 6.213 39.708", "Si 2.164 5.522 36.598", "Si 3.223 2.399 34.646", "Si 5.410 3.268 34.584", "Si 3.376 0.036 34.625", "Si 1.086 6.282 34.653", "Si 5.497 5.611 34.797", "Si 1.170 8.637 34.717", "Si 2.157 3.175 32.715", "Si 4.416 6.325 32.805", "Si 4.455 8.677 32.717", "Si 2.198 5.521 32.738", "Si 0.003 0.041 32.816", "Si 6.604 2.405 32.760", "Si 5.531 5.529 30.873", "Si 5.514 3.171 30.818", "Si 1.097 8.688 30.865", "Si 1.084 6.328 30.835", "Si 3.323 9.462 30.812", "Si 3.295 2.385 30.814", "Si 4.424 6.312 28.934", "Si 4.431 8.669 28.900", "Si -0.016 9.460 28.928", "Si 2.189 3.177 28.897", "Si 2.196 5.535 28.913", "Si 6.637 2.387 28.900", "Si 3.308 2.384 26.981", "Si 5.530 3.170 26.978", "Si 3.316 9.456 26.982", "Si 1.090 6.315 26.988", "Si 5.535 5.526 27.002", "Si 1.093 8.672 26.998", "Si 2.201 3.167 25.058", "Si 4.426 6.310 25.073", "Si 4.427 8.667 25.061", "Si 2.203 5.525 25.066", "Si 6.650 9.454 25.070", "Si 6.646 2.381 25.059", "Si 5.539 5.522 23.147", "Si 5.538 3.164 23.136", "Si 1.094 8.665 23.145", "Si 1.094 6.308 23.141", "Si 3.317 9.451 23.137", "Si 3.316 2.378 23.137", "Si 4.430 6.305 21.220", "Si 4.430 8.662 21.216", "Si 6.653 9.448 21.218", "Si 2.207 3.162 21.213", "Si 2.207 5.519 21.218", "Si 6.652 2.376 21.214", "Si 3.320 2.373 19.291", "Si 5.543 3.159 19.290", "Si 3.321 9.445 19.291", "Si 1.098 6.302 19.293", "Si 5.543 5.516 19.296", "Si 1.098 8.660 19.295", "Si 2.212 3.156 17.367", "Si 4.434 6.299 17.370", "Si 4.434 8.657 17.369", "Si 2.211 5.514 17.370", "Si 6.657 9.443 17.369", "Si 6.657 2.370 17.368", "Si 5.548 5.511 15.447", "Si 5.548 3.154 15.444", "Si 1.102 8.654 15.446", "Si 1.103 6.297 15.445", "Si 3.325 9.440 15.444", "Si 3.325 2.368 15.445", "Si 4.439 6.294 13.521", "Si 4.439 8.652 13.522", "Si 6.662 9.438 13.521", "Si 2.216 3.151 13.520", "Si 2.216 5.508 13.522", "Si 6.661 2.365 13.522", "Si 3.330 2.362 11.599", "Si 5.552 3.149 11.598", "Si 3.329 9.436 11.599", "Si 1.106 6.292 11.599", "Si 5.553 5.506 11.600", "Si 1.108 8.649 11.600", "Si 2.220 3.147 9.678", "Si 4.442 6.290 9.679", "Si 4.445 8.646 9.680", "Si 2.222 5.503 9.680", "Si 6.665 9.433 9.679", "Si 0.000 2.359 9.680", "Si 5.557 5.501 7.767", "Si 5.557 3.143 7.767", "Si 1.111 8.644 7.767", "Si 1.111 6.287 7.767", "Si 3.334 0.000 7.767", "Si 3.334 2.357 7.767", "H 4.857 5.996 6.554", "H 6.257 2.648 6.554", "H 0.411 9.139 6.554", "H 1.811 5.792 6.554", "H 4.034 8.935 6.554", "H 2.634 2.852 6.554", "Si 6.455 1.837 45.148", "Si 0.271 4.392 48.722", "Si 2.365 7.720 43.437", "Si 0.957 7.634 38.510", "Si 4.319 6.428 36.749", "Si 4.521 8.834 36.588", "Si 3.626 4.898 43.977", "Si 5.720 3.961 41.827", "Si 1.642 2.757 43.014", "Si 2.246 3.133 36.682", "Si 0.189 9.124 36.804", "Si 5.939 0.711 50.585", "Si 7.015 1.928 37.586", "Si 3.792 1.745 40.972", "Si 3.137 8.238 40.606", "Si 1.174 1.818 52.686", "Si 0.340 7.476 45.574", "Si 0.372 7.428 51.647", "Si 2.494 6.382 49.660", "Si 5.773 4.802 45.960", "Si 5.045 5.102 50.980", "Si 3.822 0.589 52.675", "Si 3.959 2.110 37.956", "H 0.418 1.732 53.941", "H 3.541 4.177 54.505", "H 4.339 8.833 53.365", "H 0.593 7.793 53.045", "O 2.201 0.548 52.576", "O 5.062 1.082 44.845", "O 1.007 2.996 48.385", "O 2.069 3.185 52.666", "O 5.947 1.124 49.020", "O 5.854 4.748 47.569", "O 6.102 4.270 50.092", "O 3.894 0.484 37.695", "O 2.678 3.593 43.935", "O 5.717 4.857 40.475", "O 2.726 6.163 43.589", "O 0.329 1.232 46.540", "O 1.432 5.505 48.815", "O 6.577 8.674 50.732", "O 1.776 0.456 48.513", "O 5.826 6.357 51.617", "O 5.074 2.486 41.623", "O 6.496 7.301 39.629", "O 0.169 1.768 51.427", "O 3.801 5.543 50.062", "O 0.187 5.878 45.448", "O 2.472 1.979 41.870", "O 3.465 9.279 46.640", "O 2.219 8.301 39.274", "O 6.194 3.402 45.309", "O 4.263 5.120 45.459", "O 4.500 4.187 52.180", "O 5.534 8.075 45.750", "O 1.757 6.860 51.023", "O 5.502 2.588 37.601", "O 0.986 8.034 44.208", "O 3.553 8.607 44.063", "O 4.088 6.935 40.499", "O 2.172 8.076 41.885", "O 1.256 7.852 46.839", "O 4.214 1.937 53.514", "O 4.852 4.758 42.932", "O 0.575 3.759 42.320", "O 4.024 0.152 40.785", "O 3.612 2.402 39.504", "O 3.007 7.613 48.740", "O 1.351 6.175 37.884", "O 4.881 5.828 38.185", "O 4.432 0.701 51.170", "O 0.869 1.678 43.954", "F 0.723 1.821 39.146"]}, "notes_on_the_results": {"warnings": ["At the interface r²SCAN puts F 0.44 eV lower in place of O, so the main values aren't those of its lowest site.", "In r²SCAN a site at the interface is only 0.06 eV over the interface's lowest and gives a shift of −0.22 eV, so the shift hangs on which is taken."]}, "run_times": ["r²SCAN relaxation in our DFT code, 55 runs (174 to 349 atoms): 93 to 2,469 s each on 16 vCPUs (AMD EPYC, Intel Xeon).", "search of the dopant's sites with the learned potential PET-MAD (174 atoms): 1,101 s on 16 vCPUs (AMD EPYC).", "r²SCAN single point in our DFT code, 16 runs (2 to 349 atoms): 4 to 416 s each on 16 vCPUs (AMD EPYC).", "r²SCAN single point in our DFT code, 11 runs (174 to 349 atoms): 264 to 507 s each on 32 vCPUs (AMD EPYC).", "HSE06 single point in our DFT code, 5 runs (174 to 175 atoms): 138 to 182 s each on 32 vCPUs (AMD EPYC).", "HSE06 single point in our DFT code, 4 runs (174 to 175 atoms): 190 to 433 s each on 60 vCPUs (AMD EPYC, Intel Xeon).", "HSE06 single point in our DFT code, 3 runs (2 to 174 atoms): 7 to 115 s each on 16 vCPUs (AMD EPYC).", "r²SCAN relaxation in our DFT code (349 atoms): 1,005 s on 32 vCPUs (AMD EPYC).", "r²SCAN band edges of a bulk crystal in our DFT code, 2 runs (2 atoms): 4 to 5 s each on 16 vCPUs (AMD EPYC).", "HSE06 band edges of a bulk crystal in our DFT code (2 atoms): 6 s on 16 vCPUs (AMD EPYC)."]}